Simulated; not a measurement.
{"formula": "ZrVP", "space_group": "Pnma", "property": "phonon spectrum", "method": {"name": "harmonic phonons by finite displacements in r²SCAN", "program": "The DFT code for the forces and phonopy 4.13 for the interpolation, with our own scripts for the force constants and sums", "known_error": "In our tests on crystals that r²SCAN makes metals without moments, the entropy at 298 K was typically 2% from the measured one and at worst 13% too low (13 crystals), the highest optical frequency at Γ, without any longitudinal shift, typically 4% and at worst 14% (14), and the zone's boundary wasn't tested."}, "notes": ["The force constants are from frozen waves at 10 distinct wavevectors, on a superlattice that is at least 13 Å across.", "The electrons are smeared by 0.15 eV, which weakens any anomaly that comes from the Fermi surface.", "The sums over the modes are given whether or not the crystal survives to each temperature, and leave out anharmonicity, thermal expansion and the electrons' part.", "The k-points can move a metal's low modes far: in our tests a denser mesh raised one by half in one metal, and made a large imaginary one real in another.", "An instability that the Fermi surface causes between the calculated wavevectors could be missed, as could a weak one to a uniform strain.", "The Debye temperature is that of a Debye spectrum with the same mean frequency, and can lie far from the usual one, which rests on the sound waves.", "The dispersion's lines are in the reciprocal axes of the conventional cell, and run from Γ up to the wave that doubles the primitive cell. A point with * is interpolated, which is least sure for the lowest branches, and can make a real mode imaginary.", "Wavevectors q are in the reciprocal axes of the conventional cell."], "values": {"has_imaginary_modes": false, "highest_frequency_cm-1": 406, "optical_frequencies_at_gamma_cm-1": [132, 155, 167, 168, 172, 183, 186, 197, 204, 205, 209, 231, 234, 239, 240, 242, 245, 250, 254, 272, 288, 330, 334, 348, 361, 362, 367, 370, 374, 374, 379, 387, 393], "frequencies_at_zone_boundary_cm-1": {"q = (0, 0, 1/2)": [82, 82, 95, 95, 142, 142, 172, 172, 181, 181, 198, 198, 213, 213, 217, 217, 239, 239, 245, 245, 255, 255, 281, 281, 336, 336, 358, 358, 363, 363, 371, 371, 376, 376, 389, 389], "q = (1/2, 0, 0)": [101, 101, 121, 121, 157, 157, 162, 162, 181, 181, 185, 185, 210, 210, 210, 210, 242, 242, 252, 252, 270, 270, 292, 292, 332, 332, 354, 354, 365, 365, 370, 370, 375, 375, 391, 391], "q = (1/2, 0, 1/2)": [127, 127, 136, 136, 148, 148, 151, 151, 177, 177, 179, 179, 210, 210, 215, 215, 245, 245, 248, 248, 257, 257, 291, 291, 336, 336, 358, 358, 365, 365, 369, 369, 375, 375, 385, 385], "q = (1/2, 1/2, 1/2)": [161, 161, 161, 161, 183, 183, 183, 183, 192, 192, 192, 192, 206, 206, 206, 206, 248, 248, 248, 248, 278, 278, 278, 278, 336, 336, 336, 336, 371, 371, 371, 371, 402, 402, 402, 402], "q = (0, 1/2, 1/2)": [165, 165, 170, 170, 174, 174, 176, 176, 184, 184, 190, 190, 208, 208, 229, 229, 237, 237, 256, 256, 271, 271, 272, 272, 333, 333, 339, 339, 360, 360, 378, 378, 398, 398, 406, 406], "q = (0, 1/2, 0)": [169, 169, 172, 172, 175, 175, 177, 177, 182, 182, 191, 191, 207, 207, 226, 226, 235, 235, 256, 256, 277, 277, 279, 279, 334, 334, 337, 337, 361, 361, 377, 377, 398, 398, 406, 406], "q = (1/2, 1/2, 0)": [170, 170, 170, 170, 175, 175, 175, 175, 195, 195, 195, 195, 205, 205, 205, 205, 248, 248, 248, 248, 281, 281, 281, 281, 335, 335, 335, 335, 371, 371, 371, 371, 402, 402, 402, 402]}, "dispersion_cm-1": {"(ζ, 0, 0)": {"ζ = 0": [0, 0, 0, 132, 155, 167, 168, 172, 183, 186, 197, 204, 205, 209, 231, 234, 239, 240, 242, 245, 250, 254, 272, 288, 330, 334, 348, 361, 362, 367, 371, 374, 374, 379, 387, 393], "ζ = 1/4*": [52, 63, 89, 140, 143, 163, 167, 169, 180, 182, 194, 198, 205, 209, 217, 226, 242, 242, 245, 249, 262, 263, 281, 291, 330, 334, 348, 362, 365, 366, 370, 371, 375, 375, 390, 392], "ζ = 1/2": [101, 101, 121, 121, 157, 157, 162, 162, 181, 181, 185, 185, 210, 210, 210, 210, 242, 242, 252, 252, 270, 270, 292, 292, 332, 332, 354, 354, 365, 365, 370, 370, 375, 375, 391, 391]}, "(0, ζ, 0)": {"ζ = 0": [0, 0, 0, 132, 155, 167, 168, 172, 183, 186, 197, 204, 205, 209, 231, 234, 239, 240, 242, 245, 250, 254, 272, 288, 330, 334, 348, 361, 362, 367, 371, 374, 374, 379, 387, 393], "ζ = 1/4*": [107, 112, 145, 155, 158, 165, 169, 179, 183, 183, 192, 202, 211, 213, 215, 221, 227, 233, 248, 255, 264, 265, 275, 286, 330, 333, 347, 353, 366, 370, 373, 379, 385, 389, 390, 397], "ζ = 1/2": [169, 169, 172, 172, 175, 175, 177, 177, 182, 182, 191, 191, 207, 207, 226, 226, 235, 235, 256, 256, 277, 277, 279, 279, 334, 334, 337, 337, 361, 361, 377, 377, 398, 398, 406, 406]}, "(0, 0, ζ)": {"ζ = 0": [0, 0, 0, 132, 155, 167, 168, 172, 183, 186, 197, 204, 205, 209, 231, 234, 239, 240, 242, 245, 250, 254, 272, 288, 330, 334, 348, 361, 362, 367, 371, 374, 374, 379, 387, 393], "ζ = 1/4*": [43, 48, 76, 116, 135, 166, 171, 174, 182, 193, 193, 202, 202, 208, 225, 231, 237, 239, 244, 245, 252, 255, 275, 286, 328, 344, 346, 361, 362, 367, 368, 375, 376, 381, 382, 393], "ζ = 1/2": [82, 82, 95, 95, 142, 142, 172, 172, 181, 181, 198, 198, 213, 213, 217, 217, 239, 239, 245, 245, 255, 255, 281, 281, 336, 336, 358, 358, 363, 363, 371, 371, 376, 376, 389, 389]}}, "density_of_states": {"bin_width_cm-1": 25, "percent_of_modes": [0, 0, 1, 1, 2, 4, 10, 15, 11, 9, 8, 6, 0, 9, 11, 12, 2]}, "mean_frequency_cm-1": 258, "mean_frequency_by_element_cm-1": {"Zr": 191, "V": 253, "P": 330}, "debye_temperature_of_the_mean_frequency_K": 495, "widest_gap_cm-1": 34, "branch_groups": [{"branches": 24, "range_cm-1": [0, 293], "kinetic_energy_percent": {"Zr": 47, "V": 41, "P": 11}}, {"branches": 12, "range_cm-1": [327, 406], "kinetic_energy_percent": {"P": 77, "V": 18}}], "zero_point_energy_meV_per_atom": 48.0, "vibrational_free_energy_meV_per_atom": {"50 K": 48, "100 K": 47, "200 K": 37, "298 K": 17, "600 K": -82, "1000 K": -271}, "vibrational_entropy_J_per_K_mol_atoms": {"50 K": 0.7, "100 K": 4.6, "200 K": 14.7, "298 K": 22.8, "600 K": 39.0, "1000 K": 51.4}, "isochoric_heat_capacity_J_per_K_mol_atoms": {"50 K": 2.3, "100 K": 9.8, "200 K": 18.7, "298 K": 21.7, "600 K": 24.1, "1000 K": 24.6}, "isochoric_specific_heat_at_298_K_J_per_g_K": 0.377, "mean_on_site_force_constant_N_per_m": {"Zr": 213, "V": 206, "P": 209}, "rms_displacement_along_one_axis_at_298_K_Å": {"Zr": 0.055, "V": 0.058, "P": 0.061}, "rms_displacement_along_one_axis_at_0_K_Å": {"Zr": 0.032, "V": 0.038, "P": 0.043}, "rms_displacement_by_axis_at_298_K_Å": {"Zr": {"a": 0.057, "b": 0.054, "c": 0.055}, "V": {"a": 0.056, "b": 0.065, "c": 0.054}, "P": {"a": 0.06, "b": 0.057, "c": 0.065}}}, "structure": {"cell": {"a": 6.612, "b": 3.51, "c": 7.9}, "sites": [["Zr", "4c", 0.0407, 0.25, 0.1691], ["V", "4c", 0.1283, 0.25, 0.5571], ["P", "4c", 0.2612, 0.25, 0.8634]], "relaxed_in": "r²SCAN", "starting_structure": "a calculated one from the Materials Project"}, "ground_state": {"method": "r²SCAN", "program": "dft", "energy_above_hull_meV_per_atom": 0, "magnetic_order": "none"}, "notes_on_the_results": {"notes": ["The zone's boundary is listed only where a wave doubles the cell. The softest mode there has 59% of its kinetic energy on Zr, 25% on V and 16% on P, and moves the atoms mostly along a."]}, "run_times": {"this_property": ["r²SCAN single point, 69 runs: from 11 s (12 atoms, 512 k-points) to 3.1 min (48 atoms, 128 k-points) on 16 vCPUs (AMD EPYC), summing to 96 min.", "phonopy, phonon spectrum and thermal properties from given force constants (12 atoms): 2 s on 4 vCPUs (AMD EPYC).", "phonopy, phonon density of states from given force constants (12 atoms): 2 s on 4 vCPUs (AMD EPYC).", "phonopy, phonon dispersion from given force constants (12 atoms): 3 s on 4 vCPUs (AMD EPYC).", "Together these used 26 vCPU-hours."]}}